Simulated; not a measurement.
{"formula": "Na2AgAs", "space_group": "Cmcm", "property": "electric field gradients and quadrupole couplings", "method": {"name": "r²SCAN", "program": "dft", "known_error": "In our tests on 74 crystals, 83 quadrupole couplings of various elements lay typically 10% from the measured ones, and within 25% four times in five, though small ones can be far off."}, "notes": ["The gradients are for atoms at rest. Vzz is the tensor's principal value of largest size. A coupling is the size of eQVzz/h, for the isotope's tabulated quadrupole moment Q (Stone, IAEA, INDC(NDS)-0833, 2021).", "The remaining notes are on the crystal's structure and ground state.", "A measured crystal that otherwise matches it is reported with a distortion to a lower symmetry, which the calculated one lacks."], "values": {"sites": {"Na": {"Vzz_1e21_V_per_m2": -0.64, "asymmetry": 0.34, "isotope": "23Na", "quadrupole_coupling_size_MHz": 1.6, "highest_NQR_line_MHz": 0.816}, "Ag": {"Vzz_1e21_V_per_m2": -19.7, "asymmetry": 0.37}, "As": {"Vzz_1e21_V_per_m2": -5.77, "asymmetry": 0.52, "Vzz_axis": "along a", "isotope": "75As", "quadrupole_coupling_size_MHz": 43.4, "highest_NQR_line_MHz": 22.6}}}, "structure": {"cell": {"a": 8.776, "b": 7.395, "c": 5.595}, "sites": [["Na", "8g", 0.1765, 0.355, 0.25], ["Ag", "4a", 0, 0, 0], ["As", "4c", 0, 0.7135, 0.25]], "relaxed_in": "r²SCAN", "starting_structure": "a measured one from the Crystallography Open Database"}, "ground_state": {"method": "r²SCAN", "program": "dft", "energy_above_hull_meV_per_atom": 0, "magnetic_order": "none"}, "notes_on_the_results": {"notes": ["By Löwdin's projections, As's p orbital along the axis of Vzz holds 1.60 electrons, and the two across it 1.46 each on average. These counts move charge from anions to cations, so they compare only between sites with like neighbours, and to about 0.03 electron. In our tests an imbalance of under 0.2 electron followed the gradient poorly.", "The remaining notes are on the crystal's structure and ground state.", "The crystal's relaxation began in space group C222_1 with 8 atoms in the primitive cell, and ended within 0.03 Å of the higher symmetry of space group Cmcm.", "At its size, the gap in r²SCAN is typically 20 to 40% too narrow, by our tests, and can be under half the real one."]}, "run_times": {"this_property": ["r²SCAN single point with electric field gradients (8 atoms, 200 k-points): 15 s on 4 vCPUs (AMD EPYC).", "r²SCAN single point (8 atoms, 200 k-points): 24 s on 4 vCPUs (AMD EPYC).", "Together these used 2.6 vCPU-minutes."]}}